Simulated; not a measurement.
{"molecule": "GeBr2", "what": "The cross section and rate for the ionisation of dibromogermylene by electrons, with its polarisability, in the gas", "formula": "Br2Ge", "about": "Each species is calculated as one molecule in vacuum, in its lowest form found. Molecules are chosen to fill series, and some have never been made.", "series": ["The ions of MBr2, in the gas", "The ions of GeBrX, in the gas", "The ions of GeX2, in the gas", "The ions of GeHₙBr2, in the gas", "The ions of GeH₂₋ₙBrₙ, in the gas", "The ions of GeMeₙBr2, in the gas", "The ions of GeMe₂₋ₙBrₙ, in the gas", "The ions of GeFₙBr2, in the gas", "The ions of GeF₂₋ₙBrₙ, in the gas", "The ions of GeClₙBr2, in the gas", "The ions of GeCl₂₋ₙBrₙ, in the gas", "The ions of GeBrₙ, in the gas", "The ions of GeBr2Iₙ, in the gas", "The ions of GeBr₂₋ₙIₙ, in the gas"], "method": {"structure": "The lowest form found of the neutral, a singlet, from starts that the learned potential OrbMol-v2 proposed. It was relaxed in ωB97X-D3(BJ), in PySCF.", "cross_section": "The binary-encounter-Bethe (BEB) model of Kim and Rudd (Phys. Rev. A 50, 3954), a formula with no fitted constant, on the binding and kinetic energies of Hartree–Fock orbitals from PySCF 2.15.1. Those are in def2-TZVP. The level with the largest share (94%) of the orbital that ωB97X-D3(BJ)'s ion lacks is moved to ωB97M-V's vertical ionisation energy, as is any that lies above that, and the others keep Hartree–Fock's energies, which are often too deep. The rates depend strongly on those levels, so they're rougher than the peak. It's the total over all the ions that a collision gives, but leaves out excitation followed by autoionisation. Orbitals of like energies are listed together. Atoms beyond Ne have that basis uncontracted, and SBKJC core potentials, after Huo and Kim (Chem. Phys. Lett. 319, 576). Ionisation from those cores is left out.", "on_G₀W₀'s_levels": "The same sum, on ωB97X-D3(BJ)'s orbitals in that basis, with their binding energies from PySCF's G₀W₀ (density-fitted, by analytic continuation), and with no level moved. Each estimates a band of the photoelectron spectrum, without spin–orbit coupling, though beyond about 20 eV a real band often breaks up into satellites. Levels that DFT puts deeper than 40 eV only keep DFT's energies, and are marked so. A level's make-up is Löwdin's, in the free atoms' orbitals.", "dipole_and_polarisability": "ωB97M-V without its VV10 term, in PySCF, with all electrons in x2c-TZVPPall and diffuse functions. The polarisability is the electronic part alone, from the dipole in small static fields."}, "checks_against_measurements": ["On 13 measured peak cross sections of main-group molecules (etchants, CO2 and halides of Si, Ga, Ge and Sn), BEB on Hartree–Fock's levels is off by a mean of 1.54 Å² (20.6%), and it misses the limits that were set beforehand (20% in values, 50% in their differences, and 85% of those with the right sign). Its mean signed error is -9.8%, and its largest is 3.71 Å². Its differences between related molecules are 38% off, and 10 of the 11 that are clearly not zero have the right sign. On those 13, BEB on G₀W₀'s levels is off by 22.7%, and misses the limits too. On 7 more (alcohols, oxides of nitrogen and C2H2), which are too few to judge, the two are off by 12.5% and 20.6%, or 16.1% and 19.5% with a rough value for SiMe4.", "The rates, and the cross sections away from the peak, aren't checked.", "On 240 measured photoelectron bands up to 20 eV, of 50 small closed-shell molecules with no metal (matched in order), G₀W₀ is off by a mean of 0.24 eV (1.6%) and at most 1.0 eV, which passes the limit of 3% that was set beforehand. On 58 measured first bands of closed shells, many with heavy atoms, G₀W₀ is off by a mean of 0.15 eV (1.3%) and at most 0.5 eV, which passes the limit of 3% that was set beforehand. Radicals' aren't checked.", "On 16 measured polarisabilities (of hydrides, halides, three metallocenes and OsO4), ωB97M-V is off by a mean of 0.31 Å³ (3.6%), which passes the limit of 6% that was set beforehand, as do its trends. It had no case like this one, so this counts as unchecked."], "vertical_ionisation_energy_eV": {"ωB97M-V": 9.89, "PBE0-D3(BJ)": 9.77, "r²SCAN-D4": 9.73, "B2GP-PLYP-D3(BJ)": 9.83, "CCSD(T)": 9.93}, "Hartree–Fock_orbitals_[binding_eV,kinetic_eV,electrons]": [[10.1, 16.5, 2, "moved to the ionisation energy"], [11.0, 19.2, 2], [11.4, 17.7, 2], [12.1, 15.7, 2], [12.5, 15.2, 2], [13.2, 17.1, 2], [18.1, 12.0, 2], [27.8, 13.4, 2], [28.5, 11.8, 2]], "BEB_cross_section_Å²": {"10 eV": 0.021, "12 eV": 0.637, "15 eV": 2.72, "20 eV": 5.77, "30 eV": 9.24, "50 eV": 11.4, "70 eV": 11.4, "100 eV": 10.5, "200 eV": 7.73, "500 eV": 4.27, "1000 eV": 2.52}, "its_peak": {"eV": 58, "Å²": 11.5}, "BEB_rate_coefficient_for_Maxwellian_electrons_m³_per_s": {"kT = 2 eV": {"value": 4e-16, "with_the_methods'_highest_and_lowest_ionisation_energies": [4e-16, 4.2e-16]}, "kT = 3 eV": {"value": 3.3e-15, "with_the_methods'_highest_and_lowest_ionisation_energies": [3.3e-15, 3.4e-15]}, "kT = 5 eV": {"value": 2e-14, "with_the_methods'_highest_and_lowest_ionisation_energies": [2e-14, 2.1e-14]}, "kT = 10 eV": {"value": 9.6e-14, "with_the_methods'_highest_and_lowest_ionisation_energies": [9.5e-14, 9.7e-14]}}, "on_G₀W₀'s_levels": {"G₀W₀_levels_[binding_eV,kinetic_eV,electrons,make-up]": [[9.9, 17.2, 2, "59% Br 4p, 20% Ge 4s"], [10.4, 19.4, 2, "100% Br 4p"], [10.8, 18.0, 2, "99% Br 4p"], [11.6, 15.6, 2, "85% Br 4p"], [11.9, 15.1, 2, "79% Br 4p"], [12.6, 17.1, 2, "78% Br 4p"], [16.9, 12.1, 2, "56% Ge 4s, 32% Br 4p"], [23.9, 13.7, 2, "90% Br 4s"], [24.5, 11.9, 2, "82% Br 4s"]], "BEB_cross_section_Å²": {"10 eV": 0.0114, "12 eV": 0.881, "15 eV": 3.28, "20 eV": 6.56, "30 eV": 10.3, "50 eV": 12.5, "70 eV": 12.4, "100 eV": 11.4, "200 eV": 8.3, "500 eV": 4.56, "1000 eV": 2.69}, "its_peak": {"eV": 57, "Å²": 12.6}, "BEB_rate_coefficient_for_Maxwellian_electrons_m³_per_s": {"kT = 2 eV": 5e-16, "kT = 3 eV": 3.9e-15, "kT = 5 eV": 2.4e-14, "kT = 10 eV": 1.1e-13}, "agreement": "Its first level, at 9.94 eV, is within 1% of ωB97M-V's vertical ionisation energy without its spin–orbit shift. Its peak is 9% above that on Hartree–Fock's levels, and its rate at kT = 3 eV is 20% above theirs."}, "in_ωB97M-V": {"dipole_moment_D": 2.04, "mean_polarisability_Å³": 11.5}, "atoms_in_ωB97X-D3(BJ)_Å": "Ge 0.000 0.000 0.000; Br -2.116 -0.881 0.373; Br 0.866 -1.632 -1.407", "run_times": ["ωB97X-D3(BJ) relaxations of a neutral species, with its vibrations, and its single points in four functionals and with spin–orbit coupling, and its ions at that structure, its Hartree–Fock orbitals and its dipole in small fields, in PySCF (3 atoms): 236 s on 4 vCPUs (AMD EPYC).", "ωB97X-D3(BJ) single points of a neutral and its cation, with the neutral's Hartree–Fock orbitals and G0W0 levels, in PySCF (3 atoms): 56 s on 4 vCPUs (AMD EPYC)."]}